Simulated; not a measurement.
{"formula": "AgHI", "space_group": "C2/m", "property": "electric field gradients and quadrupole couplings", "method": {"name": "r²SCAN+rVV10", "program": "dft", "known_error": "In our tests on 74 crystals, 83 quadrupole couplings of various elements lay typically 10% from the measured ones, and within 25% four times in five, though small ones can be far off."}, "notes": ["The gradients are for atoms at rest. Vzz is the tensor's principal value of largest size. A coupling is the size of eQVzz/h, for the isotope's tabulated quadrupole moment Q (Stone, IAEA, INDC(NDS)-0833, 2021).", "Spin–orbit coupling is left out, which can move the gradients at and beside I. In our tests it moved some heavy elements' by next to nothing, and Bi's in Bi₂Se₃ by over half.", "Our tests had no ²H.", "The remaining notes are on the crystal's structure and ground state.", "r²SCAN+rVV10 puts Cu's and Ag's filled d levels too high, so such a compound's gap is typically 1 to 2 eV too narrow, and can close.", "With spin–orbit coupling a gap in r²SCAN+rVV10 is usually too narrow, so it needn't be nearer the real one than the gap without."], "values": {"sites": {"Ag": {"Vzz_1e21_V_per_m2": -1.24, "asymmetry": 0.09}, "H": {"Vzz_1e21_V_per_m2": 3.24, "asymmetry": 0.0, "isotope": "2H", "quadrupole_coupling_size_MHz": 0.224, "highest_NQR_line_MHz": 0.168}, "I": {"Vzz_1e21_V_per_m2": 19.4, "asymmetry": 0.01, "Vzz_axis": "towards a neighbouring Ag", "isotope": "127I", "quadrupole_coupling_size_MHz": 323, "highest_NQR_line_MHz": 96.8}}}, "structure": {"cell": {"a": 7.681, "b": 4.455, "c": 9.502, "beta": 105.62}, "sites": [["Ag", "4i", 0.1385, 0, 0.4168], ["H", "4i", 0.0221, 0, 0.9696], ["I", "4i", 0.2446, 0, 0.7294]], "relaxed_in": "r²SCAN+rVV10", "starting_structure": "a calculated one from the Alexandria database"}, "ground_state": {"method": "r²SCAN+rVV10", "program": "dft", "energy_above_hull_meV_per_atom": 17, "magnetic_order": "none"}, "notes_on_the_results": {"notes": ["By Löwdin's projections, I's p orbital along the axis of Vzz holds 1.74 electrons, and the two across it 1.84 each on average. These counts move charge from anions to cations, so they compare only between sites with like neighbours, and to about 0.03 electron. In our tests an imbalance of under 0.2 electron followed the gradient poorly."]}, "run_times": {"this_property": ["r²SCAN+rVV10 single point with electric field gradients (6 atoms, 300 k-points): 22 s on 4 vCPUs (Intel Xeon).", "r²SCAN+rVV10 single point (6 atoms, 300 k-points): 15 s on 4 vCPUs (Intel Xeon).", "Together these used 2.5 vCPU-minutes."]}}